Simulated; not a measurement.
{"formula": "AgZn2GaTe4", "space_group": "I-42m", "property": "Seebeck coefficient against doping and temperature", "of": {"carriers": "holes"}, "method": {"name": "Boltzmann equation at a constant relaxation time, on r²SCAN's bands with spin–orbit coupling and without rVV10", "program": "The DFT code and BoltzTraP2 26.3.1", "known_error": "In our only tests with gaps over 1 eV in r²SCAN, on three oxides and TiCoSb, whose gaps reach 2.2 eV, it fell short of all 14 measured coefficients, typically by a third."}, "notes": ["BoltzTraP2 interpolated the bands from 118 k-points that symmetry leaves distinct, and misses further points near the edges by about 1 meV.", "Each mass is that of one parabolic band with as many holes and the same conductivity or Seebeck coefficient.", "The values without an axis are for grains of all orientations side by side.", "While one sign of carrier conducts, the coefficient depends on how the relaxation time changes with energy, and not on its length. The second set of values has scattering in proportion to the density of states, which in doped crystals missed measurements by more, nearly always falling short, and sometimes had the wrong sign.", "The highest power factor is sought among the dopings of 10¹⁷ to 10²¹ per cm³ that give the coefficient the carriers' own sign, and leave the Fermi level within 0.5 eV of the gap.", "Doping only moves the Fermi level in the static crystal's bands, which is crude at 10²¹ per cm³. Phonon drag and polarons are left out, and whether the crystal can be so doped or so heated isn't calculated.", "The remaining notes are on the crystal's structure and ground state.", "r²SCAN+rVV10 puts Cu's and Ag's filled d levels too high, so such a compound's gap is typically 0.6 to 1.1 eV too narrow, and can close.", "With spin–orbit coupling a gap in r²SCAN+rVV10 is usually too narrow, so it needn't be nearer the real one than the gap without."], "caution": "Some of these results are doubtful; see the notes after them.", "structure": {"cell": {"a": 6.201, "c": 12.104}, "sites": [["Ag", "2a", 0, 0, 0], ["Zn", "4d", 0, 0.5, 0.25], ["Ga", "2b", 0, 0, 0.5], ["Te", "8i", 0.2411, 0.2411, 0.3717]], "relaxed_in": "r²SCAN+rVV10", "starting_structure": "a guess, made by putting other elements into a structure that a learned potential had relaxed, and scaling its cell"}, "values": {"net_doping_per_cm3": [1e+18, 1e+19, 1e+20, 1e+21], "seebeck_coefficient_microvolt_per_K": {"300 K": [448, 258, 101, 32], "600 K": [552, 356, 176, 63], "900 K": [612, 418, 230, 92]}, "seebeck_coefficient_with_scattering_by_density_of_states_microvolt_per_K": {"300 K": [357, 182, 60, 5], "600 K": [476, 282, 114, 14], "900 K": [476, 341, 158, 26]}, "seebeck_coefficient_by_axis_microvolt_per_K": {"a": {"300 K": [452, 260, 101, 32], "600 K": [553, 357, 176, 63], "900 K": [612, 418, 230, 91]}, "c": {"300 K": [439, 253, 102, 31], "600 K": [551, 355, 176, 63], "900 K": [611, 418, 230, 92]}}, "conductivity_over_relaxation_time_1e18_per_ohm_m_s": {"300 K": [0.058, 0.57, 5.3, 39], "600 K": [0.053, 0.53, 5.0, 38], "900 K": [0.048, 0.48, 4.6, 36]}, "conductivity_over_relaxation_time_by_axis_1e18_per_ohm_m_s": {"a": {"300 K": [0.057, 0.56, 5.3, 39], "600 K": [0.052, 0.52, 5.0, 38], "900 K": [0.048, 0.48, 4.6, 36]}, "c": {"300 K": [0.061, 0.59, 5.4, 40], "600 K": [0.054, 0.53, 5.1, 39], "900 K": [0.049, 0.49, 4.7, 37]}}, "undoped_seebeck_coefficient_microvolt_per_K": {"600 K": -556, "900 K": -343}, "undoped_seebeck_coefficient_with_scattering_by_density_of_states_microvolt_per_K": {"600 K": -880, "900 K": -586}, "undoped_seebeck_coefficient_by_axis_microvolt_per_K": {"a": {"600 K": -557, "900 K": -347}, "c": {"600 K": -554, "900 K": -336}}, "undoped_conductivity_over_relaxation_time_1e18_per_ohm_m_s": {"600 K": 0.0001, "900 K": 0.0058}, "undoped_conductivity_over_relaxation_time_by_axis_1e18_per_ohm_m_s": {"a": {"600 K": 0.0001, "900 K": 0.0058}, "c": {"600 K": 0.00011, "900 K": 0.0058}}, "undoped_carriers_of_each_sign_per_cm3": {"600 K": 380000000000000.0, "900 K": 2.6e+16}, "fermi_level_below_the_valence_band_top_eV": {"300 K": [-0.06, 0.0, 0.11, 0.38], "600 K": [-0.19, -0.07, 0.08, 0.37], "900 K": [-0.35, -0.17, 0.03, 0.34]}, "conductivity_mass_in_electron_masses": {"300 K": [0.49, 0.49, 0.53, 0.72], "600 K": [0.53, 0.54, 0.56, 0.73], "900 K": [0.58, 0.59, 0.61, 0.77]}, "seebeck_mass_in_electron_masses": {"300 K": [0.7, 0.73, 0.79, 1.1], "600 K": [0.79, 0.79, 0.83, 1.1], "900 K": [0.86, 0.86, 0.89, 1.1]}, "highest_power_factor_over_relaxation_time_1e10_W_per_m_K2_s": {"300 K": 5.6, "600 K": 17, "900 K": 32}, "doping_at_that_power_factor_per_cm3": {"300 K": 7e+19, "600 K": 3e+20, "900 K": 5e+20}, "seebeck_coefficient_at_that_power_factor_microvolt_per_K": {"300 K": 123, "600 K": 115, "900 K": 120}, "gap_of_these_bands_eV": 1.05}, "ground_state": {"method": "r²SCAN+rVV10", "program": "dft", "energy_above_hull_meV_per_atom": 5, "magnetic_order": "none"}, "notes_on_the_results": {"notes": ["The bands have a gap of 1.05 eV, against a gap of 1.28 eV without spin–orbit coupling.", "Within 0.3 eV of their top, the valence bands have maxima at Γ (one valley) and at Γ (one valley, 0.03 eV lower).", "The undoped values hang on the gap, and the coefficient above all on the assumption that electrons and holes have the same relaxation time. At 600 and 900 K they hold only for a perfect crystal, since a real one's defects can outnumber so few carriers. At 600 K the coefficient can be tens of μV/K off, since the sums count no state over 18 kT from the Fermi level. At 300 K the gap is too wide for the sums to give them."]}, "run_times": {"this_property": ["r²SCAN single point, 2 runs (8 atoms): 11 s (36 k-points) and 13 s (200 k-points) on 4 vCPUs (AMD EPYC).", "r²SCAN single point with band energies, 2 runs (8 atoms, 36 k-points): 8 s (bands at 3 k-points) and 14 s (bands at 49 k-points) on 4 vCPUs (AMD EPYC).", "r²SCAN+SOC single point with band energies, 4 runs (8 atoms, 36 k-points): from 14 s (bands at 27 k-points) to 36 s (bands at 70 k-points) on 16 vCPUs (AMD EPYC), summing to 83 s.", "BoltzTraP2, band interpolation and Boltzmann transport (8 atoms, 10 bands, 118 irreducible k-points): 10 s on 4 vCPUs (AMD EPYC).", "BoltzTraP2, band interpolation and search for valleys (8 atoms, 10 bands, 118 irreducible k-points): 10 s on 4 vCPUs (AMD EPYC).", "Together these used 27 vCPU-minutes."]}}